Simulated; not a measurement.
{"film": "amorphous In–Ga oxide (In:Ga = 2:1)", "defect": "one added H", "series": "Added H atoms in amorphous In–Ga oxide (In:Ga = 2:1), from site to site", "method": "Plane-wave PAW DFT in our DFT code, at the one k-point (¼, ¼, ¼) and at the film's own fixed lattice. r²SCAN found the structures, with the middle of a smooth cutoff at 330 eV in the searches and then at 540 eV. HSE06, DD-PBE0 and HISS are single points at those structures, at 510 eV. DD-PBE0 has 1/ε∞ = 0.259 of exact exchange, by the film's calculated ε∞, and HISS is a double range-separated hybrid. An even number of electrons was relaxed without spin, and then tested for a lower magnetic state in r²SCAN, but in the hybrids only at saddles with a narrow gap. \"HSE06, relaxed\" is no single point, but has each structure converged again in HSE06. At each charge DFT relaxed starting structures about the site, and for a full shell that stayed there a learned potential proposed more. The lowest form at the site was taken, which needn't be the lowest in the cell. Where hops were searched, it then settled, step by step, into any lower minimum that it reaches with its electrons kept, either over less than 0.2 eV or, if that minimum is no hop away, by a way no higher than its lowest hop. Values are for the settled form unless they say otherwise. H was searched throughout one sphere, of radius 3.5 Å about an O, so its forms lie at different places. At +1 it's a hydroxyl. At −1 it was searched as H⁻ on metal, and separately as a hydroxyl beside two electrons that metals trap within 4.2 Å of the H, and a level takes the lower of those in each method unless it says otherwise. That second search mostly began by drawing two metals together as the O between them made way. It had no learned potential, hops or settling, so how fast its form arises is unknown, and charge 0 wasn't started from it. A hop moves an O or H by over 1.5 Å to another site, or changes what an H is bonded to. It keeps any trapped electrons at every minimum and saddle on its way, and in r²SCAN has a barrier back of at least 0.15 eV. Its barrier is r²SCAN's highest saddle over the start, with no zero-point energy or correction for images. Where it has several, those within 0.1 eV of that one were tested too, and some lower ones, as where its prefactor is large. Its rate adds the waiting time over any of them that lengthens the wait by a quarter or more in some method. An untested one may still be the slowest. A rate is along that one way, and counts no time in any minimum but the start. A hop's end may fall further. A single hop may be undone, so these aren't the activation energies of diffusion. Climbing-image nudged elastic bands (NEBs) ran towards the likeliest neighbouring minima. A saddle was sought at each hump, and any that converged was relaxed down both sides, until saddles, or NEBs with no hump, joined the two ends, or a few rounds had run. The lowest hops found are given, with each sort of end in turn. Rates are from harmonic transition-state theory with quantum modes and no thermal expansion, times Skodje and Truhlar's tunnelling factor for a parabolic barrier. A prefactor is one saddle's rate divided by exp(−barrier/kT), so it includes the zero-point energy, which the barrier leaves out. Every method's rate has r²SCAN's prefactor, in which any other mode within 15 cm⁻¹ of zero counts as 15. The modes are the whole cell's, at the lower cutoff. Structures and charges are r²SCAN's. In, Ga and Zn count as bonded to O within 2.65, 2.35 and 2.5 Å, and to H within 2.45, 2.2 and 2.25. A bond to O is broken or made if it passes that by 0.15 Å on both sides. Coordinates are in Å from the O, the vacant site, the H or the middle of two H.", "film's_making": "The film is modelled by 8 cubic, periodic and stoichiometric cells of 180 atoms, with no surface and no hydrogen of their own. A learned potential cooled each from a melt, at 10 K/ps from 1,900 to 700 K, at no pressure. r²SCAN relaxed the cells to zero pressure, though a cube keeps a shear stress of about 1 GPa, and aged them: it put a vacancy (neutral, and +2) or a proton at each O, or a hydride beside each metal atom, relaxed, undid that and relaxed again, and kept any form that was over 0.04 eV lower with no O–O or metal–metal bond. A wider search can still find lower ones. A sputtered or ALD film isn't made so, and its structure may differ.", "known_errors": "At 34 sites r²SCAN's search was repeated with twice the effort and another seed. Of their 50 lowest barriers, 37 stayed within 0.05 eV. The rest moved by a median of 24%, and three several-fold, mostly as the defect began in another form. At the full cutoff and with opposite finite differences, 12 hops' r²SCAN prefactors moved by 0.08 of a decade (root mean square; 20%), but the harmonic approximation itself wasn't tested. Converged again in cells eight times as large, in r²SCAN at the lower cutoff, 61 barriers moved by 0.10 eV (root mean square; 12% of their mean), and most where the defect rearranges the film widely. Nine more had saddles whose filled level lay over r²SCAN's conduction edge or within 0.3 eV of it, and at least four of those ionised. Even with their electrons kept at the defect, the nine fell by 25% on average (17% in HSE06 at those structures), and two by over 75%. At the same structures, 31 r²SCAN barriers differed in VASP by 0.05 eV (root mean square; 6%). Against the RPA at the same structures, 36 barriers of defects with H were on average 12% lower in r²SCAN, and 7 to 8% in HSE06 and DD-PBE0, while HISS's scattered by 12%. For 24 of bare vacancies, the root mean square difference was 5% in HSE06 and DD-PBE0, 10% in r²SCAN and 14% in HISS. ", "lab_check": "We found no measurement of single hops in a film, or of H⁻'s, so only H⁺'s long-range diffusion was tested. For H⁺ in crystalline In₂O₃, HSE06's diffusivity at 450 °C was 6 times the measured one, within our bar of 30 times, but its activation energy was 44% (0.21 eV) too high, which misses our bar of 25%. In amorphous InGaZnO₄, HSE06's diffusivity (a geometric mean of eight cells) was off from four measured ones by a factor of 12 (from the logarithms' root mean square), within the bar of 30, being about 12 times too low at 100 °C and 19 times too high at 400. Its activation energy was 54% (0.44 eV) over the slope through those four, which misses the bar of 25%, and the other methods' were 46 to 68% over. The search was widened after the first comparison, in which HSE06 had a factor of 14 and 61%. The four are from one study, by way of a later paper's figure, of films rich in H whose ratio we took to be 1:1:1, and don't lie on one line: deuterium's slope up to 200 °C is 0.89 eV, and H's from 300 °C is 1.29. In crystalline ZnO, where we set no bar as measured slopes disagree, HSE06's diffusivity at 300 °C was about 85 times two measured ones, which traps may lower. Models of films' anneals and transistors' drift that were built on like calculations have missed their tests against measurements.", "cell": {"atoms": "In48 Ga24 O108", "side_Å": 13.19, "film's_density_g/cm³": 6.44}, "site": "cell 4, site 168, an O that was chosen at random, apart from its cell's others", "note_on_the_runs": "A run of rough relaxations has up to four, with the time of all and the steps of the longest.", "run_times": ["rough r²SCAN relaxations of a search, in our DFT code, 14 runs (181 atoms): 107 to 805 s each on 8 vCPUs (AMD EPYC, Intel Xeon).", "rough r²SCAN bands, with their saddles and descents, in our DFT code, 42 runs (181 atoms): 238 to 2,470 s each on 8 vCPUs (AMD EPYC).", "r²SCAN saddle search and single point, in our DFT code, 6 runs (181 atoms): 198 to 463 s each on 8 vCPUs (AMD EPYC).", "single points in HSE06, DD-PBE0, HISS, with the search for lower states, in our DFT code, 10 runs (181 atoms): 38 to 121 s each on one H200.", "HSE06 saddle search and single point, in our DFT code, 4 runs (181 atoms): 30 to 70 s each on one H200.", "r²SCAN relaxation and single point, in our DFT code, 5 runs (181 atoms): 168 to 200 s each on 8 vCPUs (AMD EPYC).", "HSE06 relaxation and single point, in our DFT code, 5 runs (181 atoms): 22 to 23 s each on one H200.", "the whole cell's rough r²SCAN force constants, by finite differences, in our DFT code, 7 runs (181 atoms): 204 to 266 s each on one H200.", "the whole cell's rough r²SCAN force constants, by finite differences, in our DFT code (181 atoms): 239 s on one H100.", "single points in r²SCAN, HSE06, DD-PBE0, HISS, with the search for lower states, in our DFT code, 3 runs (181 atoms): 45 to 105 s each on one H100."]}